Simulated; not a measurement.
{"reaction": "PEt3 → PEt2 + Et", "what": "Loss of Et from triethylphosphine as a radical, in the gas", "ligands": {"Et": "ethyl"}, "about": "Each species is calculated as one uncharged molecule in vacuum, in its lowest form found, whatever its form in a real solid, liquid or vapour. Molecules are chosen to fill series, and some have never been made.", "series": ["Loss of Et from MEt3 as a radical, in the gas", "Loss of X from PX3 as a radical, in the gas", "Loss of Et from PEtZ2 as a radical, in the gas", "Loss of Et from PEtₙ as a radical, in the gas"], "method": {"program": "The DFT code, in Gaussian basis sets, with all electrons and scalar relativity (X2C).", "structures": "Shapes, conformers and spins were searched with the learned potential OrbMol-v2. The lowest few of each spin were then relaxed in PBE0-D3(BJ), which also gave the harmonic vibrations. That used x2c-TZVPPall on C and H, and the energies' basis on other atoms.", "energies": "Single points on those structures, each with a search for lower electronic states, in x2c-TZVPPall (quadruple zeta from K on) with added diffuse functions, and with no counterpoise correction. Open shells are unrestricted, and so is a singlet where that lowers it. Each species has the spin that is lowest in ωB97M-V, which is the main method. ωB97M(2) is a double hybrid.", "CCSD(T)": "On restricted Hartree–Fock orbitals, in x2c-TZVPPall, plus MP2's change on going to x2c-QZVPPall with added diffuse functions. Hf to Hg instead have cc-pwCVTZ-PP and cc-pwCVQZ-PP, with core potentials. The valence is correlated, with any shells just under it, and the rest is frozen. It isn't extrapolated to a complete basis.", "thermal_terms": "An ideal gas at 1 bar, of rigid rotors with PBE0-D3(BJ)'s unscaled harmonic vibrations. The entropy of modes under about 100 cm⁻¹ is damped by Grimme's formula. Only one conformer counts, so entropies and free energies of floppy molecules are rough. All the methods share these terms, and the spin–orbit shift.", "charges_and_bond_orders": "Intrinsic charges and spin populations come from the DFT code's own form of intrinsic atomic orbitals, and bond orders are Wiberg–Mayer indices in similar orbitals.", "spin_orbit_coupling": "Only degenerate radicals' first-order lowering is counted, from their PBE0 orbitals, or for a free atom from the DFT code's built-in PBE atom."}, "check_against_measurements": "On 36 measured main-group bond enthalpies (nearly all to H, halogens or alkyls, and none of them to Ga or In), ωB97M-V is off by a mean of 10 kJ/mol (3.1%), and passes the marks that were set beforehand. Its changes between like molecules are 18% off, and 40 of the 40 clear ones have the right sign. The other methods' mean errors are PBE0-D3(BJ) 4.7% on 39, r²SCAN-D4 5.4% on 39, ωB97M(2) 3.3%, CCSD(T) 3.3% on 38. Cases that the two ωB97M functionals were probably fitted to don't count for those.", "check_of_the_search": "Of 139 random reactions that were searched again, with 2.5 times the effort and other random starts, 0 of 263 species and 2 of 32 saddles came out over 4 kJ/mol lower. The largest fall in a barrier was 41 kJ/mol (13%). The reaction enthalpies moved by a mean of 0.1 kJ/mol (0.04%). That leaves out 1 whose repeat hadn't ended.", "products_less_reactants": {"enthalpy_at_298_K_kJ_per_mol": {"ωB97M-V": 300.2, "PBE0-D3(BJ)": 285.0, "r²SCAN-D4": 265.3, "ωB97M(2)": 303.6, "CCSD(T)": 296.1}, "agreement": "The 5 values agree on its sign. They span 38 kJ/mol, or 13% of ωB97M-V's.", "its_parts_kJ_per_mol": {"ωB97M-V electronic energy": 317.3, "spin–orbit shift": 0.0, "PBE0-D3(BJ) zero-point energy": -22.0, "heating to 298 K": 5.0}, "PBE0-D3(BJ)_entropy_at_298_K_J_per_mol_K": 199, "ωB97M-V_Gibbs_energy_at_1_bar_kJ_per_mol": {"298 K": 241, "500 K": 201, "700 K": 161}, "D3(BJ)_dispersion's_part_of_PBE0's_value_kJ_per_mol": 14.6}, "the_broken_bond_in_PBE0-D3(BJ)": {"ligand": "Et", "distances_Å": {"P–C": 1.849}, "bond_order": 0.96, "relaxed_force_constant_N_per_m": 277, "ligand's_intrinsic_charge_e": -0.17, "ligand's_Bader_charge_e": -0.5, "electronic_energy_to_part_the_unrelaxed_fragments_kJ_per_mol": 338, "their_relaxation_afterwards_kJ_per_mol": {"the rest": -2, "the ligand": -34}}, "ceilings_on_the_rate": {"method": "A rough ceiling, as no path was searched: the equilibrium constant, times the rate at which the two products would rejoin if every collision of hard spheres 5 Å across did so, and at most kT/h. A barrier to rejoining, a change of spin or the need to line up makes the real rate lower, perhaps by powers of ten. It's the forward rate alone, in the high-pressure limit, so a small molecule at a reactor's pressure can be far slower, and a surface far faster. The rates aren't checked against measurements, and an error of 10 kJ/mol changes one 8-fold at 300 °C. The methods share their entropies, whose error can be tenfold too, and isn't in the spread.", "200 °C": {"log10_of_the_rate_per_s": {"ωB97M-V": -12.8, "PBE0-D3(BJ)": -11.1, "r²SCAN-D4": -9.0, "ωB97M(2)": -13.2, "CCSD(T)": -12.4}, "spread_across_methods_in_powers_of_ten": 4.2, "in_ωB97M-V": {"set_by": "the products' parting", "ΔH_kJ_per_mol": 300, "log10_of_the_prefactor_of_exp(−ΔH/RT)_per_s": 20.3}}, "300 °C": {"log10_of_the_rate_per_s": {"ωB97M-V": -7.1, "PBE0-D3(BJ)": -5.7, "r²SCAN-D4": -3.9, "ωB97M(2)": -7.4, "CCSD(T)": -6.7}, "spread_across_methods_in_powers_of_ten": 3.5, "in_ωB97M-V": {"set_by": "the products' parting", "ΔH_kJ_per_mol": 300, "log10_of_the_prefactor_of_exp(−ΔH/RT)_per_s": 20.3}}, "400 °C": {"log10_of_the_rate_per_s": {"ωB97M-V": -3.0, "PBE0-D3(BJ)": -1.9, "r²SCAN-D4": -0.3, "ωB97M(2)": -3.3, "CCSD(T)": -2.7}, "spread_across_methods_in_powers_of_ten": 3.0, "in_ωB97M-V": {"set_by": "the products' parting", "ΔH_kJ_per_mol": 299, "log10_of_the_prefactor_of_exp(−ΔH/RT)_per_s": 20.2}}}, "species": [{"species": "PEt3", "name": "triethylphosphine", "formula": "C6H15P", "spin": "singlet", "starts_relaxed": {"by the learned potential": 32, "by DFT, until clearly higher": 3}, "in_PBE0-D3(BJ)": {"bonds_to_the_centre": [{"ligand": "Et", "count": 3, "distances_Å": {"P–C": 1.849}, "bond_order": 0.96, "relaxed_force_constant_N_per_m": 277, "ligand's_intrinsic_charge_e": -0.17}], "angles_degrees": {"C–P–C": [100]}, "centre's_charge_e": {"intrinsic": 0.52, "Bader": 1.49}, "dipole_moment_D": 1.33, "highest_filled_level_eV": -6.24, "orbital_gap_eV": 6.11, "zero_point_energy_kJ_per_mol": 522.0, "entropy_at_298_K_J_per_mol_K": 410, "strongest_harmonic_infrared_bands_[cm⁻¹,km/mol]": [[1494, 39], [3028, 74], [3047, 97], [3120, 114], [3124, 39]], "atoms_Å": "P 0.000 0.000 0.000; C 1.628 -0.401 -2.263; C 1.178 -1.050 -0.963; H 0.792 -0.248 -2.948; H 2.364 -1.021 -2.779; H 2.083 0.575 -2.077; H 0.724 -2.029 -1.152; H 2.044 -1.221 -0.318; C 0.795 -1.191 2.425; C -0.341 -1.140 1.415; H 1.710 -1.589 1.983; H 0.540 -1.829 3.274; H 1.022 -0.195 2.810; H -1.249 -0.773 1.901; H -0.568 -2.141 1.031; C -2.751 0.438 -0.415; C -1.536 -0.274 -0.992; H -3.007 0.058 0.576; H -3.627 0.301 -1.052; H -2.569 1.510 -0.320; H -1.722 -1.349 -1.088; H -1.331 0.104 -1.997"}}, {"species": "PEt2", "name": "diethylphosphorus", "formula": "C4H10P", "spin": "doublet", "⟨S²⟩_in_ωB97M-V": 0.753, "starts_relaxed": {"by the learned potential": 32, "by DFT, until clearly higher": 3}, "in_PBE0-D3(BJ)": {"bonds_to_the_centre": [{"ligand": "Et", "count": 2, "distances_Å": {"P–C": 1.847}, "bond_order": 1.0, "relaxed_force_constant_N_per_m": 274, "ligand's_intrinsic_charge_e": -0.16}], "angles_degrees": {"C–P–C": [99]}, "centre's_charge_e": {"intrinsic": 0.31, "Bader": 0.97}, "centre's_intrinsic_spin_population": 0.97, "dipole_moment_D": 1.58, "highest_filled_level_eV": -5.89, "orbital_gap_eV": 3.78, "zero_point_energy_kJ_per_mol": 344.2, "entropy_at_298_K_J_per_mol_K": 353, "strongest_harmonic_infrared_bands_[cm⁻¹,km/mol]": [[690, 18], [1493, 29], [3024, 34], [3047, 65], [3121, 90]], "atoms_Å": "P 0.000 0.000 0.000; C 2.111 -1.353 -1.264; C 1.770 -0.524 -0.036; H 1.924 -0.793 -2.182; H 3.161 -1.650 -1.263; H 1.507 -2.262 -1.307; H 2.395 0.375 0.009; H 1.980 -1.087 0.881; C -1.339 1.534 1.934; C 0.019 0.942 1.588; H -1.302 2.085 2.875; H -1.679 2.221 1.157; H -2.095 0.753 2.034; H 0.776 1.731 1.510; H 0.361 0.269 2.382"}}, {"species": "Et", "name": "ethyl radical", "formula": "C2H5", "smiles": "[CH2]C", "spin": "doublet", "⟨S²⟩_in_ωB97M-V": 0.753}], "run_times": ["search over shapes, conformers and spins, with the learned potential OrbMol-v2, 3 runs (7 to 22 atoms): 14 to 68 s each on 4 vCPUs (AMD EPYC, Intel Xeon).", "PBE0-D3(BJ) relaxations and vibrations, in the DFT code (22 atoms): 55 s on 8 vCPUs (AMD EPYC).", "single points in four functionals, with PBE0's charges and bond orders, in the DFT code (22 atoms): 59 s on 8 vCPUs (AMD EPYC).", "PBE0-D3(BJ) relaxations and vibrations, in the DFT code, 2 runs (7 to 15 atoms): 20 to 58 s each on 4 vCPUs (AMD EPYC).", "single points in four functionals, with PBE0's charges and bond orders, in the DFT code, 2 runs (7 to 15 atoms): 19 to 84 s each on 4 vCPUs (AMD EPYC).", "CCSD(T) in a triple-zeta basis, and MP2 in a quadruple-zeta one, in the DFT code, 2 runs (15 to 22 atoms): 146 to 223 s each on 16 vCPUs (AMD EPYC).", "CCSD(T) in a triple-zeta basis, and MP2 in a quadruple-zeta one, in the DFT code (7 atoms): 9 s on 4 vCPUs (AMD EPYC).", "PBE0-D3(BJ) single points of the two unrelaxed fragments, in the DFT code (15 atoms): 5 s on 4 vCPUs (AMD EPYC)."]}